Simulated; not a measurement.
{"film": "amorphous InGaZnO₄", "defect": "one H in an oxygen vacancy", "method": "Plane-wave PAW DFT in VASP 6.6.1, with the potentials In_d, Ga_d_GW, Zn, O and H, at 450 eV, in a periodic amorphous cell of about 72 metal atoms, made self-consistent at the one k-point (¼, ¼, ¼). Each run begins with a rough one in PBEsol, which in a charged cell gives a BRMIX warning, as it starts from neutral atoms. Every run is a single point at a structure that r²SCAN relaxed in our DFT code, in a cell that a learned potential had quenched. A defect's structure is a minimum from a search about one site. It needn't be the lowest there, nor its charge the stable one. The cell has one defect for about 100 O, and a uniform background cancels any charge. Its O are matched to the perfect film's by the least movement, which also names any vacant site, and a distance from the defect is from the nearest of that site and its H. r²SCAN and LAK are meta-GGAs, and HSE06 is a screened hybrid. A shift is a core electron's binding energy, as XPS sees it, less its element's mean in the perfect cell. An initial-state shift has no hole, and is that of the depth of r²SCAN's 1s level, for the metals too. A shift with the hole comes from the cost in total energy of taking an electron from one atom's O 1s, In 3d, Ga 2p or Zn 2p shell and out of the cell, while the valence electrons relax, without spin, and the atoms and the other core electrons are held. That cost less the 1s level's depth is set against its mean over eight O, or two atoms of that metal, drawn at random from the perfect cell, and the difference is added to the initial-state shift. A defect's cell is aligned with the perfect one on the levels of the half of the atoms that lie furthest from the defect. The atoms described are any hydroxyl's O, the nearest metal to any H on metal and, where electrons are trapped, the nearby metal or pair of metals whose spheres gain most s electrons in r²SCAN. Beside an H, those must also match the metals that hold the electrons in our DFT code. If that leaves no O or no metal, the most changed one is added, which is that within 4 Å whose 1s level the defect moves most, up or down. In, Ga and Zn count as bonded to O within 2.65, 2.35 and 2.5 Å, and to H within 2.45, 2.2 and 2.25, and H to O within 1.3.", "film's_making": "The film is modelled by 8 cubic, periodic and stoichiometric cells of 168 atoms, with no surface and no hydrogen of their own. A learned potential cooled each from a melt, at 10 K/ps from 1,900 to 700 K, at no pressure. r²SCAN relaxed the cells to zero pressure, though a cube keeps a shear stress of about 1 GPa, and aged them: it put a vacancy (neutral, and +2) or a proton at each O, or a hydride beside each metal atom, relaxed, undid that and relaxed again, and kept any form that was over 0.04 eV lower with no O–O or metal–metal bond. A wider search can still find lower ones. A sputtered or ALD film isn't made so, and its structure may differ.", "known_errors": "An initial-state shift can have the wrong sign beside a defect: in our first 450 or so defects, r²SCAN's hole added 0.4 to 1.0 eV at a hydroxyl, and took 0.3 to 1.0 eV from a metal with trapped electrons, 0.2 ± 0.1 from a hydride's metal and 0.1 ± 0.2 from an O beside a vacancy. Beside a charged defect that was alone, with no free carriers, the shifts would be roughly 0.2 eV higher for each positive charge and lower for each negative one, which can be 100% of them, and that isn't added. The few drawn atoms leave the zero of the shifts with a hole unsure by about 0.04 eV, or 8% of a shift of 0.5 eV. In five defects' cells, a cutoff of 600 eV or four k-points moved r²SCAN's shifts by at most 0.01 eV, or 2% of their mean size. Between gases, such shifts were within about 5% of those of PySCF with all electrons, though each metal had only two or three gases. No larger cell was tried, and no second code has repeated a film.", "lab_check": "Against hydroxyls' measured O 1s shifts in eight crystalline hydroxides and oxyhydroxides, r²SCAN's were 14% (0.16 eV) off on average, mostly too small, which passes our bar of 25%. LAK's and HSE06's were 12% off. In amorphous InGaZnO₄, ZnGa₂O₄ and ZnAl₂O₄, seven separations of O 1s from a metal's line, less the same in that metal's own oxide, were 92% (0.23 eV) off in r²SCAN, which misses that bar, though the sources themselves scatter by 0.1 to 0.3 eV. The shifts of metal–metal bonds in GaSe and InSe had the right sign and were 33% too small, but are too few for a test. No shift at a vacancy or a hydride was checked.", "series": "XPS shifts: single H atoms in oxygen vacancies in amorphous InGaZnO₄", "cell": {"name": "cell 6, site 131", "atoms_with_no_defect": "In24 Ga24 Zn24 O96", "side_Å": 12.75, "film's_density_g/cm³": 5.84}, "charge": "+1", "hydrogen_is": "H on metal", "metals_about_the_vacant_site_in_the_perfect_film": "InGaZn2", "atoms_within_4_Å_of_the_defect_or_described_below,_by_their_numbers_in_this_cell,_xyz_in_Å": "the vacant site: 0.39 2.22 -0.55; H 167: 0.00 0.00 0.00; Zn 59: -1.31 0.87 -0.07; O 100: 0.66 4.14 -0.04; Ga 47: 0.67 3.81 -1.77; In 9: 1.28 -0.98 1.57; Zn 66: 0.24 3.29 1.60; O 99: 1.92 -1.50 -0.50; O 87: 0.32 2.52 -3.08; O 120: -1.32 2.25 1.42; O 138: 2.05 0.97 1.41; O 130: -2.70 -0.06 0.94; O 74: -2.09 1.48 -1.81; O 123: 2.27 0.72 -2.26; In 5: 3.10 0.87 -0.41; Ga 25: -0.83 1.12 -3.15; Zn 65: -1.41 0.72 2.64; O 156: -1.34 -2.69 -0.80; O 157: -0.50 -1.07 2.91; O 77: -0.27 -0.63 -3.16; Zn 51: 1.71 -1.14 -2.54; O 122: 2.35 4.14 -2.39; O 142: -0.86 4.87 -2.21; Zn 52: -2.40 3.41 -2.08; Ga 44: -1.21 -2.16 -2.54; In 18: 0.71 -3.44 -0.58; O 85: 3.94 2.79 -0.41; O 144: 0.52 -3.20 1.59; O 159: 1.98 3.58 2.43; In 11: -3.21 -1.87 -0.01; In 17: 2.40 2.16 -3.81; Zn 50: 0.75 5.91 0.75; Zn 49: 3.65 3.27 1.46; Zn 60: -3.04 3.14 1.23; Ga 30: -1.00 -2.86 2.59", "atoms": [{"line": "O 1s of atom 87", "is": "the most changed O within 4 Å", "neighbours_(and_how_many_O_each_metal_has)": "Ga at 1.82 Å (4 O), Ga at 1.86 Å (4 O), In at 2.23 Å (6 O)", "from_the_defect_Å": 2.54, "in_the_perfect_film": "Ga at 1.80 Å (4 O), Ga at 1.98 Å (5 O), In at 2.15 Å (6 O)", "moved_from_there_Å": 0.36, "initial-state_shift_in_r²SCAN_eV": 0.38, "of_which_the_change_from_the_perfect_film_eV": 0.66, "shift_with_the_hole_eV": {"r²SCAN": 0.51, "LAK": 0.54, "HSE06": 0.54}}, {"line": "Zn 2p of atom 59", "is": "the nearest metal to an H on metal", "neighbours": "O at 1.96, 2.00 and 2.03 Å; H at 1.57 Å; nearest metal Zn at 2.72 Å", "from_the_defect_Å": 1.57, "in_the_perfect_film": "O at 1.94, 1.97, 2.00 and 2.07 Å; nearest metal Zn at 2.79 Å", "moved_from_there_Å": 0.47, "initial-state_shift_in_r²SCAN_eV": 0.47, "of_which_the_change_from_the_perfect_film_eV": 0.02, "shift_with_the_hole_eV": {"r²SCAN": 0.1, "LAK": 0.07, "HSE06": 0.09}}], "other_atoms_within_4_Å": {"columns": "the atom (and its neighbours), its distance from the defect in Å, its initial-state shift in r²SCAN, and the change in that from the perfect film, in eV", "rows": ["O 100 (GaZn2, was Ga2Zn2) 2.00 -0.35 -0.19", "Ga 47 (4 O, was 5 O) 2.02 0.19 0.30", "In 9 (6 O and 1 H, was 6 O) 2.25 0.23 0.20", "Zn 66 (4 O, was 5 O) 2.41 -0.14 0.02", "O 99 (In3GaZn) 2.48 -0.28 -0.37", "O 120 (Zn4) 2.61 0.30 0.20", "O 138 (In3) 2.67 -0.26 0.03", "O 130 (InGaZn2) 2.86 -0.34 -0.15", "O 74 (GaZn3) 2.88 0.98 0.21", "O 123 (In2Zn) 2.95 -0.86 0.20", "In 5 (5 O) 3.04 -0.08 0.26", "Ga 25 (4 O) 3.07 0.20 0.20", "Zn 65 (5 O) 3.08 0.18 0.02", "O 156 (In2Ga) 3.11 -0.25 0.01", "O 157 (InGa2Zn) 3.14 0.65 0.12", "O 77 (InGa2Zn) 3.23 0.39 0.07", "Zn 51 (5 O) 3.26 -0.69 -0.24", "O 122 (In2Ga2) 3.30 0.02 0.19", "O 142 (InGa2Zn) 3.36 0.96 0.51", "Zn 52 (4 O) 3.39 0.37 0.15", "Ga 44 (5 O) 3.55 0.06 -0.05", "In 18 (6 O) 3.56 -0.15 -0.09", "O 85 (In2GaZn, was InGaZn) 3.60 -0.24 0.49", "O 144 (In3Ga) 3.62 0.36 -0.01", "O 159 (InGaZn2) 3.64 0.04 0.02", "In 11 (6 O) 3.71 -0.33 -0.03", "In 17 (6 O) 3.83 -0.21 0.26", "Zn 50 (4 O) 3.92 -0.02 -0.07", "Zn 49 (4 O) 3.97 -0.23 0.27", "Zn 60 (4 O) 3.98 -0.13 -0.43", "Ga 30 (4 O) 3.99 0.15 -0.01"]}, "initial-state_shifts_in_r²SCAN_of_the_cell's_95_O": {"mean_change_from_the_perfect_film_of_the_16_within_4_Å_eV": 0.12, "greatest_eV": {"here": 0.98, "at_the_same_sites_in_the_perfect_film": 0.78}, "number_over_+0.8_eV": {"here": 3, "at_the_same_sites_in_the_perfect_film": 0}}, "rough_addition_to_the_shifts_beside_the_defect_if_it_were_alone,_with_no_background_or_free_carriers,_as_a_point_charge_in_the_film's_calculated_static_permittivity_eV": 0.2, "mean_seconds_for_one_hole_on_16_vCPUs,_with_the_last_two_starting_from_r²SCAN's_orbitals": {"the start in PBEsol": 190, "r²SCAN": 328, "LAK": 374, "HSE06": 2245}, "run_times": ["r²SCAN ground state, with core levels and field gradients, in VASP, 2 runs (168 atoms): 497 to 1,256 s each on 16 vCPUs (Intel Xeon).", "single points with a core hole in r²SCAN, then LAK, then HSE06, in VASP, 2 runs (168 atoms): 2,480 to 3,797 s each on 16 vCPUs (AMD EPYC, Intel Xeon).", "LAK ground state, with core levels and field gradients, in VASP (168 atoms): 827 s on 16 vCPUs (AMD EPYC).", "HSE06 ground state, with core levels and field gradients, in VASP (168 atoms): 3,142 s on 16 vCPUs (AMD EPYC)."]}